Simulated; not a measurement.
{"formula": "K2LaPuSe4", "space_group": "P2/m", "property": "refractive index and optical absorption", "method": {"name": "r²SCAN+rVV10 by independent particles, moved to HSE06's gap, without excitons, local fields, phonons or spin–orbit coupling", "program": "dft", "known_error": "We have no test on magnets, and in our tests on 54 other crystals with direct gaps over 1.2 eV, it missed the refractive index measured below the gap by 3% on average."}, "notes": ["Spin–orbit coupling, which is left out, splits a partly filled f shell, and may change the gap and this spectrum markedly.", "The onsets share the error of HSE06's gap. We have no test on such magnets, and in our tests on four magnetic dioxides of actinides HSE06 missed the measured gap by 0.3 eV on average.", "Coordinates of k are in the reciprocal axes of the conventional cell.", "The remaining notes are on the crystal's structure and ground state.", "A partly filled 5f shell has several states in r²SCAN, and a calculation can end in one that is up to 0.1 eV per atom above the lowest, with another gap and another ranking of the magnetic orders.", "r²SCAN puts the filled 5f levels of plutonium too high and the empty ones too low, so the real gap may be much wider than r²SCAN's.", "With spin–orbit coupling a gap in r²SCAN+rVV10 is usually too narrow, so it needn't be nearer the real one than the gap without.", "r²SCAN+rVV10 can choose the wrong magnetic order, or give one to a crystal that really has none."], "caution": "Some of these results are doubtful; see the notes after them.", "values": {"refractive_index_at_long_wavelengths": 2.22, "electronic_permittivity": 4.91, "refractive_index_at_589_nm": 2.37, "refractive_index_at_589_nm_by_polarisation": {"nearly perpendicular to the ab plane": 2.18, "at 4° from a": 2.41, "along b": 2.5}, "birefringence_at_long_wavelengths": 0.19, "birefringence_at_589_nm": 0.321, "abbe_number": null, "onset_of_direct_absorption_at_1_per_μm_eV": 2.41, "onset_above_band_gap_eV": 0.31, "onset_of_direct_absorption_at_10_per_μm_eV": 2.53, "direct_absorption_at_589_nm_per_μm": 0, "efficiency_of_an_ideal_solar_cell_0.5_μm_thick_by_direct_absorption_percent": 12.7}, "structure": {"cell": {"a": 7.566, "b": 4.349, "c": 7.932, "beta": 108.52}, "sites": [["K", "1a", 0, 0, 0], ["K", "1e", 0.5, 0.5, 0], ["La", "1f", 0, 0.5, 0.5], ["Pu", "1g", 0.5, 0, 0.5], ["Se", "2m", 0.2438, 0, 0.715], ["Se", "2n", 0.2689, 0.5, 0.289]], "relaxed_in": "r²SCAN+rVV10", "starting_structure": "a calculated one from the Alexandria database"}, "ground_state": {"method": "r²SCAN+rVV10", "program": "dft", "energy_above_hull_meV_per_atom": 2, "magnetic_order": "ferromagnetic", "kind_of_order_is_decided_in_this_method": false}, "notes_on_the_results": {"notes": ["Every transition is moved up by 1.28 eV, which makes the least direct gap 2.15 eV, as in HSE06. The band gap in HSE06 is 2.10 eV, and without phonons nothing is absorbed between the two.", "The transition across r²SCAN+rVV10's least direct gap, at the zone-boundary point k = (0, 0.5, 0), is forbidden or nearly so: its Kane energy 2|p|²/m is under 0.01 eV. No transition at that point up to 3.0 eV higher has a mean Kane energy of 1 eV.", "Some polarisation reaches 1 per μm at 2.24 eV, and at 2.89 eV all of them do, a spread of 0.65 eV. The first polarisation lies at 18° from a and the last at 6° from c, 60° apart. In between, the strongest absorption falls back to 0.47 per μm, at 2.31 eV.", "Up to 9 eV, the mean ε₂, smoothed by 0.1 eV, has peaks of 1.0 at 2.6 eV, 5.7 at 5.6 eV and 7.4 at 7.8 eV.", "The mean index rises by 0.2147 from 656 to 486 nm, for an Abbe number of 6.4, which doesn't count, since the crystal absorbs at or near those wavelengths.", "Sunlight (AM1.5G) offers 12.5 mA/cm² above the band gap of 2.10 eV, of which a film 500 nm thick on a mirror, with no reflection at its front, absorbs 7.7 by direct transitions. With only the radiative loss of a perfect absorber with that gap, a film's efficiency would be 12.7%. That is as uncertain as the absorption near the edge.", "The shift exceeds the gap that it corrects, so the strength of the absorption near the edge is uncertain. Where that absorption is strong, the index is uncertain too, even at long wavelengths. In a magnet one shift for all transitions is crude, and those within an ion's own shell, which colour many such crystals, are missing. With Pu, spin–orbit coupling could lower the edge by anything from almost nothing to about 1.2 eV, and no value from this spectrum is corrected for that. If p, d or f levels of Pu form a band edge, spin–orbit coupling mixes them, which can brighten a weak or forbidden transition, though not one that parity forbids, and can shrink the spread between polarisations. r²SCAN+rVV10 misplaces the f levels of La and Pu, so the transitions from or to them are unreliable.", "The remaining notes are on the crystal's structure and ground state.", "The ground state's moments on plutonium are the spins alone, without the orbital moments that spin–orbit coupling brings. The real moments on plutonium, and their order, may be quite different, or they may vanish.", "The magnetic order is undecided, since the lowest states are too close to rank with confidence."]}, "run_times": {"this_property": ["HSE06 single point with band energies, 2 runs (8 atoms, 45 k-points, bands at 9 k-points, spin-polarised): 3.9 to 7.0 min each on 16 vCPUs.", "PBEsol+U single point, 2 runs (8 atoms, 12 k-points, spin-polarised): 17 to 26 s each on 4 vCPUs (Intel Xeon).", "PBEsol+U search for the lowest filling of the orbitals (8 atoms, 12 k-points, spin-polarised, light settings): 63 s on 4 vCPUs (Intel Xeon).", "r²SCAN+rVV10 single point with independent-particle optics, 2 runs (8 atoms, 160 k-points, spin-polarised): 36 s (1 k-point for the optics, 38 empty bands) and 11 min (68 empty bands, k·p interpolation between the k-points) on 16 vCPUs.", "Together these used 6.2 vCPU-hours."]}}